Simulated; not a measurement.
{"formula": "Cr2Pd8Ge", "space_group": "Immm", "property": "magnetic ground state among collinear orders", "method": {"name": "r²SCAN", "program": "dft", "known_error": "On metals of V to Ni other than oxides and halides in our tests, it told rightly whether a magnet has a net moment or is an antiferromagnet in 82 of 96, made strong magnets' net moments 14% too large on average, and gave moments to 13 of 22 that have no magnetic order. Its competing phases and elements may have used any of our builds. Put on one zero, their energies agreed within 0.13 meV per atom in nine of ten, but about one magnetic run in fifty ended in another state."}, "notes": ["The moments are spins alone, and a site's is that within a sphere whose radius is about 0.4 of its atom's shortest bond.", "r²SCAN puts the magnetic metals Cr, Fe and Co too low in energy beside many of their compounds, so one that has been made can seem unstable, most of all where that element is among its competing phases.", "Plain r²SCAN's moments in the antiferromagnetic metals that we tested were about right where the measured ones are large, but 1 to 2 μB too high where those are about 2 μB or less. Plain r²SCAN also gives moments, small or large, to many metals that have no magnetic order."], "caution": "Some of these results are doubtful; see the notes after them.", "structure": {"cell": {"a": 4.443, "b": 5.695, "c": 13.286}, "sites": [["Cr", "4i", 0, 0, 0.1882], ["Pd", "4g", 0, 0.2429, 0], ["Pd", "4j", 0.5, 0, 0.3179], ["Pd", "8l", 0, 0.263, 0.3605], ["Ge", "2c", 0.5, 0.5, 0]], "relaxed_in": "r²SCAN", "starting_structure": "a calculated one from the Alexandria database"}, "values": {"magnetic_order": "antiferromagnetic", "kind_of_order_is_decided_in_this_method": true, "net_moment_μB_per_formula_unit": 0.0, "site_moments_μB": {"Cr": [3.38, -3.38]}, "list_of_orders": [{"order": "the ground state's order (spins opposed in 3/4 of the Cr–Cr pairs at 3.99 Å, all at 4.97 Å and none at 5.69 Å)", "energy_meV_per_magnetic_atom": -129}, {"order": "spins opposed in all of the Cr–Cr pairs at 3.99 Å, all at 4.97 Å and none at 5.69 Å", "energy_meV_per_magnetic_atom": -119}, {"order": "spins opposed in all of the Cr–Cr pairs at 3.99 Å, none at 4.97 Å and none at 5.69 Å", "energy_meV_per_magnetic_atom": -116}, {"order": "spins opposed in half of the Cr–Cr pairs at 3.99 Å, all at 4.97 Å and none at 5.69 Å", "energy_meV_per_magnetic_atom": -111}, {"order": "parallel spins", "energy_meV_per_magnetic_atom": 0}]}, "ground_state": {"method": "r²SCAN", "program": "dft", "energy_above_hull_meV_per_atom": 67}, "notes_on_the_results": {"notes": ["By their coarse meshes of k-points, the list's energies can be several meV off.", "Spins are opposed in 3/4 of the Cr–Cr pairs at 3.97 Å and in half at 4.44 Å.", "This is the lowest state found from 11 collinear starts. The list's distances and energies, per Cr, are from rougher runs with fewer k-points, on the structure relaxed from parallel spins. With the two compared states relaxed and with the full k-points, this state lies 132 meV per Cr below parallel spins. The list leaves out further states, from −109 up.", "By our own fit to the orders' energies, the Cr–Cr pairs at 3.99 Å favour opposed spins, yet this order has 1/4 of them parallel. So a non-collinear order, which this search leaves out, may be lower.", "In its magnetic order, a distortion shifts atoms by up to 0.01 Å, which is averaged out in the structure that is given."]}}